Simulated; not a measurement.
{"reaction": "Sn(NMe2) → Sn + NMe2", "what": "Loss of NMe2 from (dimethylamido)tin as a radical, in the gas", "ligands": {"NMe2": "dimethylamido"}, "about": "Each species is calculated as one uncharged molecule in vacuum, in its lowest form found, whatever its form in a real solid, liquid or vapour. Molecules are chosen to fill series, and some have never been made.", "series": ["Loss of NMe2 from M(NMe2) as a radical, in the gas", "Loss of X from SnX as a radical, in the gas", "Loss of NMe2 from Sn(NMe2)ₙ as a radical, in the gas"], "method": {"program": "The DFT code, in Gaussian basis sets, with all electrons and scalar relativity (X2C).", "structures": "Shapes, conformers and spins were searched with the learned potential OrbMol-v2. The lowest few of each spin were then relaxed in PBE0-D3(BJ), which also gave the harmonic vibrations. That used x2c-TZVPPall on C and H, and the energies' basis on other atoms.", "energies": "Single points on those structures, each with a search for lower electronic states, in x2c-TZVPPall (quadruple zeta from K on) with added diffuse functions, and with no counterpoise correction. Open shells are unrestricted, and so is a singlet where that lowers it. Each species has the spin that is lowest in ωB97M-V, which is the main method. ωB97M(2) is a double hybrid.", "CCSD(T)": "On restricted Hartree–Fock orbitals, in x2c-TZVPPall, plus MP2's change on going to x2c-QZVPPall with added diffuse functions. Hf to Hg instead have cc-pwCVTZ-PP and cc-pwCVQZ-PP, with core potentials. The valence is correlated, with any shells just under it, and the rest is frozen. It isn't extrapolated to a complete basis.", "thermal_terms": "An ideal gas at 1 bar, of rigid rotors with PBE0-D3(BJ)'s unscaled harmonic vibrations. The entropy of modes under about 100 cm⁻¹ is damped by Grimme's formula. Only one conformer counts, so entropies and free energies of floppy molecules are rough. All the methods share these terms, and the spin–orbit shift.", "charges_and_bond_orders": "Intrinsic charges and spin populations come from the DFT code's own form of intrinsic atomic orbitals, and bond orders are Wiberg–Mayer indices in similar orbitals.", "spin_orbit_coupling": "Only degenerate radicals' first-order lowering is counted, from their PBE0 orbitals, or for a free atom from the DFT code's built-in PBE atom."}, "check_against_measurements": "This reaction counts as unchecked, as the check had too few cases like it. On 36 measured main-group bond enthalpies (nearly all to H, halogens or alkyls, and none of them to Ga or In), ωB97M-V is off by a mean of 10 kJ/mol (3.1%), and passes the marks that were set beforehand.", "check_of_the_search": "Of 139 random reactions that were searched again, with 2.5 times the effort and other random starts, 0 of 263 species and 2 of 32 saddles came out over 4 kJ/mol lower. The largest fall in a barrier was 41 kJ/mol (13%). The reaction enthalpies moved by a mean of 0.1 kJ/mol (0.04%). That leaves out 1 whose repeat hadn't ended.", "doubts": ["Sn has a degenerate ground state, whose spin–orbit lowering (about 31 kJ/mol to first order) is treated only roughly, and may be missed in part or wholly. Every method shares that error."], "products_less_reactants": {"enthalpy_at_298_K_kJ_per_mol": {"ωB97M-V": 227.5, "PBE0-D3(BJ)": 226.3, "r²SCAN-D4": 224.6, "ωB97M(2)": 239.5, "CCSD(T)": 235.9}, "agreement": "The 5 values agree on its sign. They span 15 kJ/mol, or 7% of ωB97M-V's.", "its_parts_kJ_per_mol": {"ωB97M-V electronic energy": 264.8, "spin–orbit shift": -30.7, "PBE0-D3(BJ) zero-point energy": -10.4, "heating to 298 K": 3.9}, "PBE0-D3(BJ)_entropy_at_298_K_J_per_mol_K": 123, "ωB97M-V_Gibbs_energy_at_1_bar_kJ_per_mol": {"298 K": 191, "500 K": 166, "700 K": 142}, "D3(BJ)_dispersion's_part_of_PBE0's_value_kJ_per_mol": 9.3}, "the_broken_bond_in_PBE0-D3(BJ)": {"ligand": "NMe2", "distances_Å": {"Sn–N": 2.028}, "bond_order": 1.14, "relaxed_force_constant_N_per_m": 291, "ligand's_intrinsic_charge_e": -0.26, "ligand's_Bader_charge_e": -0.5, "electronic_energy_to_part_the_unrelaxed_fragments_kJ_per_mol": 263, "their_relaxation_afterwards_kJ_per_mol": {"the rest": 0, "the ligand": -1}}, "ceilings_on_the_rate": {"method": "A rough ceiling, as no path was searched: the equilibrium constant, times the rate at which the two products would rejoin if every collision of hard spheres 5 Å across did so, and at most kT/h. A barrier to rejoining, a change of spin or the need to line up makes the real rate lower, perhaps by powers of ten. It's the forward rate alone, in the high-pressure limit, so a small molecule at a reactor's pressure can be far slower, and a surface far faster. The rates aren't checked against measurements, and an error of 10 kJ/mol changes one 8-fold at 300 °C. The methods share their entropies, whose error can be tenfold too, and isn't in the spread.", "200 °C": {"log10_of_the_rate_per_s": {"ωB97M-V": -8.9, "PBE0-D3(BJ)": -8.8, "r²SCAN-D4": -8.6, "ωB97M(2)": -10.2, "CCSD(T)": -9.8}, "spread_across_methods_in_powers_of_ten": 1.6, "in_ωB97M-V": {"set_by": "the products' parting", "ΔH_kJ_per_mol": 228, "log10_of_the_prefactor_of_exp(−ΔH/RT)_per_s": 16.3}}, "300 °C": {"log10_of_the_rate_per_s": {"ωB97M-V": -4.6, "PBE0-D3(BJ)": -4.5, "r²SCAN-D4": -4.3, "ωB97M(2)": -5.7, "CCSD(T)": -5.3}, "spread_across_methods_in_powers_of_ten": 1.4, "in_ωB97M-V": {"set_by": "the products' parting", "ΔH_kJ_per_mol": 229, "log10_of_the_prefactor_of_exp(−ΔH/RT)_per_s": 16.3}}, "400 °C": {"log10_of_the_rate_per_s": {"ωB97M-V": -1.5, "PBE0-D3(BJ)": -1.4, "r²SCAN-D4": -1.3, "ωB97M(2)": -2.4, "CCSD(T)": -2.2}, "spread_across_methods_in_powers_of_ten": 1.2, "in_ωB97M-V": {"set_by": "the products' parting", "ΔH_kJ_per_mol": 230, "log10_of_the_prefactor_of_exp(−ΔH/RT)_per_s": 16.3}}}, "species": [{"species": "Sn(NMe2)", "name": "(dimethylamido)tin", "formula": "C2H6NSn", "spin": "doublet", "⟨S²⟩_in_ωB97M-V": 0.754, "spins_tried": ["doublet", "quartet"], "starts_relaxed": {"by the learned potential": 34, "by DFT, until clearly higher": 2}, "in_PBE0-D3(BJ)": {"bonds_to_the_centre": [{"ligand": "NMe2", "count": 1, "distances_Å": {"Sn–N": 2.028}, "bond_order": 1.14, "relaxed_force_constant_N_per_m": 291, "ligand's_intrinsic_charge_e": -0.26}], "centre's_charge_e": {"intrinsic": 0.26, "Bader": 0.5}, "centre's_intrinsic_spin_population": 1.03, "dipole_moment_D": 0.93, "highest_filled_level_eV": -4.43, "orbital_gap_eV": 2.36, "zero_point_energy_kJ_per_mol": 213.2, "entropy_at_298_K_J_per_mol_K": 325, "strongest_harmonic_infrared_bands_[cm⁻¹,km/mol]": [[995, 93], [1222, 36], [2979, 222], [3015, 77], [3112, 23]], "atoms_Å": "Sn 0.000 0.000 0.000; C 0.922 2.908 -0.393; N 1.304 1.519 -0.326; C 2.721 1.334 -0.519; H -0.153 3.019 -0.242; H 1.178 3.347 -1.367; H 1.437 3.501 0.375; H 3.301 1.869 0.246; H 3.045 1.716 -1.497; H 2.982 0.276 -0.464"}}, {"species": "Sn", "name": "tin atom", "formula": "Sn", "spin": "triplet", "⟨S²⟩_in_ωB97M-V": 2.003, "spins_tried": ["singlet", "triplet"], "electronic_energies_of_other_low_spins_over_this_one_kJ_per_mol": {"broken-symmetry singlet (a mixture of spins, with ⟨S²⟩ = 1.01 in ωB97M-V)": {"ωB97M-V": 21.4, "PBE0-D3(BJ)": 25.5, "r²SCAN-D4": 20.5, "ωB97M(2)": 26.9}}, "in_PBE0-D3(BJ)": {"centre's_intrinsic_spin_population": 2.0, "dipole_moment_D": 0.0, "highest_filled_level_eV": -5.04, "orbital_gap_eV": 1.82, "zero_point_energy_kJ_per_mol": 0.0, "entropy_at_298_K_J_per_mol_K": 168, "atoms_Å": "Sn 0.000 0.000 0.000"}}, {"species": "NMe2", "name": "dimethylaminyl radical", "formula": "C2H6N", "smiles": "C[N]C", "spin": "doublet", "⟨S²⟩_in_ωB97M-V": 0.754}], "run_times": ["search over shapes, conformers and spins, with the learned potential OrbMol-v2, 2 runs (9 to 10 atoms): 11 to 33 s each on 4 vCPUs (AMD EPYC).", "PBE0-D3(BJ) relaxations and vibrations, in the DFT code, 3 runs (1 to 10 atoms): 14 to 164 s each on 4 vCPUs (AMD EPYC).", "single points in four functionals, with PBE0's charges and bond orders, in the DFT code, 4 runs (1 to 10 atoms): 11 to 77 s each on 4 vCPUs (AMD EPYC).", "PBE0 single points without and with spin–orbit coupling, in the DFT code, 3 runs (1 to 10 atoms): 4 to 33 s each on 4 vCPUs (AMD EPYC).", "CCSD(T) in a triple-zeta basis, and MP2 in a quadruple-zeta one, in the DFT code (10 atoms): 96 s on 16 vCPUs (AMD EPYC).", "CCSD(T) in a triple-zeta basis, and MP2 in a quadruple-zeta one, in the DFT code (1 atoms): 5 s on 4 vCPUs (AMD EPYC).", "CCSD(T) in a triple-zeta basis, and MP2 in a quadruple-zeta one, in the DFT code (9 atoms): 28 s on 8 vCPUs (AMD EPYC).", "PBE0-D3(BJ) single points of the two unrelaxed fragments, in the DFT code (1 atoms): 5 s on 4 vCPUs (AMD EPYC)."]}